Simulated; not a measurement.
{"material": "amorphous Sr₀.₆Zn₀.₄O₁ on monolayer MoSe₂", "family": "amorphous insulators on monolayer channels", "design": {"channel": "MoSe2", "host": "Sr", "guest": "Zn", "share": 0.4, "nitrogen": 0}, "what": "one periodic stack of amorphous Sr₀.₆Zn₀.₄O₁ and monolayer MoSe₂, with two interfaces", "formula": "Mo12Sr40Zn27H8O71Se24", "method": "A stack is periodic, with one perfect trigonal prismatic sheet of 12 formula units between the two faces of a film of the insulator. The film was melted and quenched alone by the learned potential PET-MAD, with every mass set to 25 u, and four hydrogens on each face, which extra anions balance (two H₂O in an oxide). Restraints kept it within 21 Å, the anions apart, and each hydrogen on an anion near its face. That potential, with D3's dispersion, laid the sheet on the film and set the stack's height. Then r²SCAN+rVV10 relaxed its atoms for up to about eight steps at Γ, and r²SCAN at one other k-point lined up the sheet and the film's middle by the potentials at their atoms. The insulator's edges are medians over 6 cells of the glass alone, which PET-MAD quenched and r²SCAN relaxed. They are from PBE0 with 1/ε∞ of exact exchange, in one snapshot of PET-MAD's zero-point and 300 K vibrations. The sheet is cut from the 2H crystal, as r²SCAN+rVV10 relaxes that. Its edges are the free sheet's in HSE06, each moved as spin–orbit coupling moves r²SCAN's. The code is our DFT code, but for the crystal, the spin–orbit shifts and the glass's ε∞, which are VASP's.", "check_against_measurements": {"summary": "This method failed its check, against 20 barriers for holes by photoemission on MoS₂ and WS₂ of one or more layers. A change of insulator was 1.31 eV off (root mean square), where 0.5 was allowed and predicting no change gives 1.28. The values were 1.0 eV off, and the worst, one each of TiO₂ and ZnO, 2.5 eV. Three changes of channel on silica were 0.95 eV off, against 0.57. Six conduction edges by internal photoemission were from 0.4 eV too low to 1.4 eV too high. These figures are from before hydrogen was tethered to the anions in the melt. The channel's gap, which the barrier for electrons subtracts, is unchecked, as are the density, the permittivity and the bonds.", "properties": {}}, "caveats": ["The barriers rest on the dipoles of the film's faces, which the potential and the assumed amount of hydrogen set, and the standard errors leave that out. The potential feels no long-range field, and nothing keeps a film unpolarised. So a stack's barriers are for the film's middle, between faces whose own can differ by 2 eV. An insulator that is grown on a sheet may meet it quite differently, and its screening of the sheet's gap isn't included.", "A stack has a gap if r²SCAN gives it over 0.3 eV at its one k-point. The others are averaged in, and the mean is unsound if they are the majority.", "By our own rule, a cell is partly crystallised if its cations' strongest Bragg peak is over half a perfect crystal's. Glassy ones have 0.15 to 0.4 of it, and some lie between.", "The hybrid's gaps of these glasses can miss those of real films by about 2 eV either way. Silica's is 9.9 eV against a measured 8.9 (Afanas'ev and Stesmans, 2000).", "The quick quench leaves defects in some films, such as molecules of water, or silicon with under four anions."], "this_stack": {"electron_barrier_ev": null, "hole_barrier_ev": null, "r2scan_gap_at_one_k_point_ev": 0.201}, "mean_of_all_stacks": {"electron_barrier_ev": null, "hole_barrier_ev": null, "percent_with_a_gap": 25.0}, "partly_crystallised": false, "strongest_bragg_peak_of_the_cations": 0.2, "closest_pair_across_without_hydrogen": {"atoms": "Se–O", "angstrom": 2.68}, "hydrogens_on_no_anion": 0, "oxygens_with_two_or_more_hydrogens": 0, "quench_ps": 15.3, "structure_from_learned_potential": {"lattice_angstrom": [[11.46, 0.0, 0.0], [-5.73, 9.924, 0.0], [0.0, 0.0, 27.87]], "sites_fractional": [["Mo", 0.1572, 0.662, 0.0598], ["Se", 0.8245, 0.328, 0.0017], ["Se", 0.8236, 0.3281, 0.1185], ["Mo", 0.3227, 0.995, 0.0594], ["Se", 0.9912, 0.6616, 0.9997], ["Se", 0.9908, 0.6644, 0.1181], ["Mo", 0.1545, 0.16, 0.0572], ["Se", 0.8225, 0.8291, 0.9993], ["Se", 0.8238, 0.8291, 0.1185], ["Mo", 0.3226, 0.497, 0.0588], ["Se", 0.9877, 0.1625, 0.9996], ["Se", 0.9903, 0.16, 0.1173], ["Mo", 0.4906, 0.8288, 0.0597], ["Se", 0.1565, 0.4963, 0.9996], ["Se", 0.1577, 0.4961, 0.1196], ["Mo", 0.4896, 0.3289, 0.0589], ["Se", 0.1568, 0.9942, 0.9987], ["Se", 0.1555, 0.9962, 0.1177], ["Mo", 0.6566, 0.6635, 0.0593], ["Se", 0.3229, 0.3299, 0.9987], ["Se", 0.3183, 0.3261, 0.1162], ["Mo", 0.8217, 0.9946, 0.059], ["Se", 0.4898, 0.6633, 0.9997], ["Se", 0.4896, 0.6612, 0.1188], ["Mo", 0.6554, 0.1605, 0.06], ["Se", 0.3234, 0.8282, 0.0002], ["Se", 0.3243, 0.8292, 0.1188], ["Mo", 0.8246, 0.4968, 0.0592], ["Se", 0.4903, 0.1618, 0.0008], ["Se", 0.489, 0.1629, 0.119], ["Mo", 0.9898, 0.8292, 0.0585], ["Se", 0.6569, 0.4967, 0.0], ["Se", 0.6575, 0.4961, 0.1178], ["Mo", 0.9926, 0.33, 0.0599], ["Se", 0.6553, 0.9955, 0.9998], ["Se", 0.6568, 0.9954, 0.1195], ["O", 0.6573, 0.6191, 0.6702], ["Sr", 0.1009, 0.6271, 0.4861], ["Sr", 0.4913, 0.3073, 0.3651], ["Zn", 0.5195, 0.6089, 0.2369], ["O", 0.1425, 0.99, 0.3818], ["Sr", 0.1923, 0.7082, 0.6081], ["O", 0.6553, 0.8188, 0.7716], ["O", 0.1218, 0.8316, 0.5253], ["O", 0.2952, 0.639, 0.7596], ["O", 0.9791, 0.1831, 0.6025], ["O", 0.4705, 0.8623, 0.8511], ["Zn", 0.3309, 0.5, 0.3251], ["O", 0.4434, 0.1023, 0.4859], ["Sr", 0.0595, 0.4581, 0.7537], ["O", 0.3296, 0.8509, 0.3291], ["O", 0.1383, 0.4278, 0.3347], ["Zn", 0.8135, 0.0691, 0.5698], ["Zn", 0.7554, 0.379, 0.7752], ["Sr", 0.0253, 0.9087, 0.587], ["Sr", 0.5265, 0.846, 0.5219], ["O", 0.2349, 0.0837, 0.6193], ["O", 0.4652, 0.419, 0.2133], ["Sr", 0.169, 0.8588, 0.7458], ["O", 0.7909, 0.3581, 0.6101], ["Sr", 0.1381, 0.0198, 0.8542], ["O", 0.337, 0.7972, 0.4787], ["O", 0.1594, 0.0715, 0.7499], ["O", 0.388, 0.0118, 0.7872], ["Sr", 0.0457, 0.9446, 0.4655], ["O", 0.5167, 0.1798, 0.6652], ["O", 0.779, 0.1844, 0.2929], ["Sr", 0.9013, 0.9436, 0.7572], ["O", 0.106, 0.6531, 0.4033], ["Zn", 0.8601, 0.1811, 0.7961], ["Sr", 0.6359, 0.6062, 0.7565], ["Zn", 0.983, 0.9271, 0.3439], ["Sr", 0.5808, 0.1739, 0.5685], ["Zn", 0.3532, 0.0281, 0.6448], ["Zn", 0.7413, 0.214, 0.3546], ["O", 0.3443, 0.5602, 0.255], ["O", 0.1368, 0.8011, 0.8322], ["Sr", 0.5036, 0.3722, 0.8731], ["O", 0.726, 0.1013, 0.5171], ["Zn", 0.0728, 0.4669, 0.3941], ["O", 0.6353, 0.8567, 0.4416], ["O", 0.5735, 0.103, 0.3844], ["O", 0.9929, 0.6397, 0.3061], ["Zn", 0.5827, 0.0857, 0.2755], ["O", 0.9141, 0.4554, 0.8145], ["O", 0.3657, 0.061, 0.89], ["Zn", 0.205, 0.2569, 0.7754], ["Sr", 0.1249, 0.236, 0.3847], ["Sr", 0.7376, 0.2035, 0.6855], ["Zn", 0.3132, 0.935, 0.5198], ["O", 0.823, 0.4501, 0.496], ["Sr", 0.3501, 0.7741, 0.2474], ["Zn", 0.8626, 0.0469, 0.6581], ["Sr", 0.9071, 0.6658, 0.8295], ["Zn", 0.7505, 0.8003, 0.4147], ["Zn", 0.4819, 0.8867, 0.6343], ["O", 0.0432, 0.1343, 0.9024], ["Zn", 0.156, 0.3024, 0.868], ["O", 0.6786, 0.9913, 0.6277], ["O", 0.8666, 0.4985, 0.2197], ["Zn", 0.3901, 0.5368, 0.5727], ["O", 0.173, 0.4264, 0.442], ["Sr", 0.6725, 0.5428, 0.5007], ["Zn", 0.9271, 0.5089, 0.6564], ["Sr", 0.3376, 0.619, 0.8438], ["Zn", 0.3088, 0.2396, 0.5761], ["Sr", 0.078, 0.2742, 0.5095], ["Zn", 0.081, 0.3779, 0.6119], ["Sr", 0.4867, 0.8786, 0.7576], ["O", 0.292, 0.2731, 0.837], ["O", 0.2191, 0.1759, 0.5122], ["Sr", 0.968, 0.4105, 0.2798], ["Sr", 0.9281, 0.3579, 0.8872], ["O", 0.8005, 0.4302, 0.7073], ["Zn", 0.3206, 0.8922, 0.8448], ["Zn", 0.7962, 0.993, 0.4777], ["Sr", 0.6748, 0.7703, 0.6104], ["O", 0.1665, 0.4589, 0.8926], ["Zn", 0.6578, 0.6601, 0.3232], ["O", 0.0011, 0.2465, 0.2282], ["Sr", 0.3397, 0.9376, 0.4139], ["O", 0.9614, 0.098, 0.4462], ["O", 0.4911, 0.6364, 0.3565], ["O", 0.9007, 0.8694, 0.8387], ["O", 0.266, 0.3819, 0.6047], ["Sr", 0.2324, 0.3096, 0.2443], ["O", 0.9778, 0.6904, 0.6338], ["Sr", 0.6435, 0.4079, 0.254], ["Sr", 0.4153, 0.5715, 0.4416], ["O", 0.0763, 0.4789, 0.5548], ["Sr", 0.1507, 0.1875, 0.6747], ["Sr", 0.9454, 0.7434, 0.2417], ["Zn", 0.1534, 0.7152, 0.3393], ["Sr", 0.7008, 0.869, 0.8585], ["O", 0.8381, 0.7219, 0.4436], ["Sr", 0.3419, 0.5588, 0.6876], ["O", 0.3385, 0.8685, 0.6772], ["Zn", 0.4054, 0.2521, 0.4899], ["O", 0.8939, 0.9004, 0.6566], ["O", 0.6918, 0.3352, 0.8991], ["O", 0.8254, 0.9156, 0.5405], ["O", 0.8691, 0.3627, 0.3895], ["Sr", 0.2587, 0.024, 0.2971], ["O", 0.3296, 0.3626, 0.7232], ["Sr", 0.6971, 0.231, 0.4561], ["O", 0.4961, 0.3973, 0.4446], ["O", 0.3078, 0.3071, 0.3244], ["Sr", 0.5639, 0.8779, 0.3555], ["O", 0.0991, 0.5, 0.6626], ["O", 0.2004, 0.8654, 0.2276], ["O", 0.5047, 0.3394, 0.5591], ["Zn", 0.8868, 0.4245, 0.5537], ["Sr", 0.867, 0.5784, 0.384], ["Sr", 0.6162, 0.4087, 0.6425], ["O", 0.8019, 0.1186, 0.8614], ["O", 0.0249, 0.9798, 0.2781], ["O", 0.6714, 0.5008, 0.3326], ["O", 0.6076, 0.4011, 0.7968], ["Sr", 0.8211, 0.0016, 0.2593], ["O", 0.7001, 0.6967, 0.2522], ["O", 0.5772, 0.9212, 0.2666], ["Sr", 0.4306, 0.2102, 0.7495], ["O", 0.4287, 0.7014, 0.6131], ["O", 0.5459, 0.6079, 0.8737], ["O", 0.4068, 0.943, 0.5803], ["O", 0.9254, 0.1605, 0.7114], ["O", 0.0547, 0.275, 0.8008], ["Zn", 0.8628, 0.7174, 0.6801], ["O", 0.9017, 0.7297, 0.7466], ["O", 0.5148, 0.6244, 0.5254], ["O", 0.79, 0.8533, 0.3473], ["Sr", 0.5908, 0.1176, 0.8498], ["O", 0.7014, 0.1781, 0.7703], ["O", 0.4965, 0.1834, 0.2823], ["H", 0.9819, 0.2529, 0.1951], ["H", 0.8659, 0.4735, 0.1867], ["H", 0.4807, 0.4191, 0.1794], ["H", 0.2163, 0.9079, 0.1966], ["H", 0.3611, 0.0341, 0.923], ["H", 0.5349, 0.6158, 0.9076], ["H", 0.6736, 0.3163, 0.9327], ["H", 0.9529, 0.1096, 0.8911]]}, "structure_after_r2scan": {"lattice_angstrom": [[11.46, 0.0, 0.0], [-5.73, 9.924, 0.0], [0.0, 0.0, 27.87]], "sites_fractional": [["Mo", 0.1733, 0.7268, 0.0512], ["Se", 0.8446, 0.3979, 0.9913], ["Se", 0.8404, 0.3935, 0.1076], ["Mo", 0.3388, 0.0606, 0.0506], ["Se", 0.008, 0.7282, 0.9904], ["Se", 0.0058, 0.7293, 0.1098], ["Mo", 0.1719, 0.2273, 0.0484], ["Se", 0.8403, 0.8957, 0.9891], ["Se", 0.8397, 0.8964, 0.109], ["Mo", 0.3381, 0.5626, 0.0493], ["Se", 0.0074, 0.2312, 0.989], ["Se", 0.0072, 0.228, 0.1084], ["Mo", 0.508, 0.8958, 0.0499], ["Se", 0.1742, 0.5622, 0.9885], ["Se", 0.175, 0.5623, 0.1109], ["Mo", 0.5059, 0.3957, 0.0502], ["Se", 0.1734, 0.0603, 0.9896], ["Se", 0.172, 0.0622, 0.1093], ["Mo", 0.6737, 0.7286, 0.0496], ["Se", 0.339, 0.3965, 0.9891], ["Se", 0.336, 0.3942, 0.1083], ["Mo", 0.8403, 0.0627, 0.0488], ["Se", 0.5068, 0.7293, 0.9898], ["Se", 0.5068, 0.7278, 0.1093], ["Mo", 0.673, 0.2269, 0.0492], ["Se", 0.3389, 0.8925, 0.9911], ["Se", 0.3415, 0.8948, 0.11], ["Mo", 0.8403, 0.5631, 0.0499], ["Se", 0.5034, 0.2276, 0.9915], ["Se", 0.5074, 0.2285, 0.1095], ["Mo", 0.0061, 0.8957, 0.0494], ["Se", 0.6734, 0.5611, 0.9901], ["Se", 0.674, 0.563, 0.1094], ["Mo", 0.012, 0.398, 0.0501], ["Se", 0.6726, 0.0612, 0.9889], ["Se", 0.6747, 0.0622, 0.1092], ["O", 0.6444, 0.6011, 0.6729], ["Sr", 0.0915, 0.6148, 0.4904], ["Sr", 0.4807, 0.2949, 0.3661], ["Zn", 0.529, 0.5962, 0.2397], ["O", 0.1427, 0.9756, 0.3859], ["Sr", 0.1838, 0.6903, 0.6115], ["O", 0.6447, 0.7912, 0.7762], ["O", 0.1145, 0.8167, 0.5299], ["O", 0.2947, 0.6173, 0.7622], ["O", 0.9643, 0.1647, 0.6146], ["O", 0.4599, 0.8377, 0.8535], ["Zn", 0.3303, 0.492, 0.3261], ["O", 0.4386, 0.0852, 0.4881], ["Sr", 0.0586, 0.457, 0.7552], ["O", 0.3257, 0.8282, 0.3325], ["O", 0.1425, 0.4406, 0.3364], ["Zn", 0.8112, 0.056, 0.5756], ["Zn", 0.7518, 0.3706, 0.7758], ["Sr", 0.0186, 0.8934, 0.5922], ["Sr", 0.5184, 0.8295, 0.5251], ["O", 0.2256, 0.0687, 0.6255], ["O", 0.4897, 0.4146, 0.2119], ["Sr", 0.1602, 0.8435, 0.7477], ["O", 0.7817, 0.3435, 0.6115], ["Sr", 0.1361, 0.0078, 0.855], ["O", 0.329, 0.782, 0.4818], ["O", 0.1511, 0.0578, 0.758], ["O", 0.3839, 0.9873, 0.7863], ["Sr", 0.043, 0.9321, 0.47], ["O", 0.5098, 0.1603, 0.6656], ["O", 0.7709, 0.2032, 0.2886], ["Sr", 0.8903, 0.9148, 0.7624], ["O", 0.101, 0.6414, 0.4074], ["Zn", 0.8618, 0.1586, 0.7886], ["Sr", 0.622, 0.5778, 0.759], ["Zn", 0.9803, 0.9093, 0.35], ["Sr", 0.5742, 0.1574, 0.5708], ["Zn", 0.3446, 0.0073, 0.6461], ["Zn", 0.7424, 0.2123, 0.3539], ["O", 0.3504, 0.5439, 0.254], ["O", 0.1317, 0.7919, 0.8348], ["Sr", 0.5012, 0.3457, 0.8748], ["O", 0.7231, 0.086, 0.5221], ["Zn", 0.0713, 0.4569, 0.3988], ["O", 0.6309, 0.8443, 0.4457], ["O", 0.5722, 0.0918, 0.3829], ["O", 0.9898, 0.6164, 0.3075], ["Zn", 0.5736, 0.0749, 0.2809], ["O", 0.9125, 0.4541, 0.8147], ["O", 0.3721, 0.0597, 0.8869], ["Zn", 0.2025, 0.2519, 0.7803], ["Sr", 0.1116, 0.2227, 0.3841], ["Sr", 0.7315, 0.1925, 0.6856], ["Zn", 0.3059, 0.9195, 0.523], ["O", 0.8141, 0.4299, 0.4969], ["Sr", 0.3567, 0.7606, 0.252], ["Zn", 0.843, 0.0201, 0.6672], ["Sr", 0.9016, 0.6518, 0.8359], ["Zn", 0.7468, 0.7874, 0.4202], ["Zn", 0.4735, 0.8685, 0.6377], ["O", 0.0291, 0.1153, 0.9048], ["Zn", 0.1557, 0.2879, 0.8749], ["O", 0.6702, 0.9729, 0.6331], ["O", 0.8736, 0.4935, 0.217], ["Zn", 0.3818, 0.5196, 0.5747], ["O", 0.17, 0.4058, 0.443], ["Sr", 0.6645, 0.5232, 0.5036], ["Zn", 0.9161, 0.493, 0.6577], ["Sr", 0.332, 0.593, 0.8467], ["Zn", 0.2995, 0.2214, 0.5808], ["Sr", 0.0756, 0.2601, 0.5108], ["Zn", 0.0726, 0.3604, 0.6148], ["Sr", 0.4757, 0.8495, 0.7575], ["O", 0.287, 0.2622, 0.8424], ["O", 0.2102, 0.1543, 0.5171], ["Sr", 0.9812, 0.4029, 0.2742], ["Sr", 0.9235, 0.3306, 0.879], ["O", 0.7819, 0.4195, 0.7068], ["Zn", 0.3152, 0.8733, 0.8458], ["Zn", 0.7937, 0.9807, 0.4827], ["Sr", 0.6687, 0.7542, 0.6133], ["O", 0.1635, 0.4395, 0.9055], ["Zn", 0.6604, 0.6508, 0.3262], ["O", 0.0131, 0.2172, 0.2317], ["Sr", 0.3318, 0.9206, 0.4165], ["O", 0.9559, 0.0825, 0.448], ["O", 0.4914, 0.6237, 0.3584], ["O", 0.8966, 0.8549, 0.8449], ["O", 0.2573, 0.3654, 0.6076], ["Sr", 0.2528, 0.2946, 0.2434], ["O", 0.9693, 0.6761, 0.6364], ["Sr", 0.6536, 0.3831, 0.2573], ["Sr", 0.4112, 0.5538, 0.4438], ["O", 0.0675, 0.4574, 0.5566], ["Sr", 0.1356, 0.1649, 0.6805], ["Sr", 0.9464, 0.7275, 0.2449], ["Zn", 0.1509, 0.6822, 0.3416], ["Sr", 0.6893, 0.8458, 0.8605], ["O", 0.8341, 0.7045, 0.4458], ["Sr", 0.3365, 0.535, 0.6883], ["O", 0.3263, 0.8469, 0.6798], ["Zn", 0.3973, 0.234, 0.4934], ["O", 0.8872, 0.8827, 0.663], ["O", 0.6922, 0.3033, 0.8963], ["O", 0.8251, 0.9047, 0.5451], ["O", 0.8688, 0.3437, 0.3949], ["Sr", 0.2496, 0.9931, 0.3009], ["O", 0.325, 0.3423, 0.7257], ["Sr", 0.6923, 0.2093, 0.4577], ["O", 0.487, 0.3791, 0.447], ["O", 0.2985, 0.2996, 0.3262], ["Sr", 0.5613, 0.865, 0.3607], ["O", 0.088, 0.4827, 0.6654], ["O", 0.2008, 0.8444, 0.2284], ["O", 0.4937, 0.3203, 0.5614], ["Zn", 0.8779, 0.4025, 0.5547], ["Sr", 0.8624, 0.5591, 0.3867], ["Sr", 0.6032, 0.3912, 0.6443], ["O", 0.8003, 0.0918, 0.853], ["O", 0.0208, 0.9546, 0.2835], ["O", 0.6685, 0.4872, 0.333], ["O", 0.5943, 0.3749, 0.7984], ["Sr", 0.8191, 0.9757, 0.2643], ["O", 0.7077, 0.7046, 0.2551], ["O", 0.5807, 0.9161, 0.2729], ["Sr", 0.4237, 0.1892, 0.7497], ["O", 0.421, 0.6841, 0.6147], ["O", 0.5404, 0.5836, 0.8747], ["O", 0.3985, 0.9266, 0.5837], ["O", 0.91, 0.1308, 0.7225], ["O", 0.0637, 0.29, 0.8077], ["Zn", 0.8507, 0.6942, 0.6844], ["O", 0.8927, 0.7074, 0.7513], ["O", 0.5083, 0.6081, 0.5275], ["O", 0.7881, 0.8421, 0.352], ["Sr", 0.5891, 0.0957, 0.844], ["O", 0.7035, 0.1768, 0.7695], ["O", 0.4776, 0.1657, 0.2839], ["H", 0.9877, 0.2181, 0.1988], ["H", 0.8689, 0.469, 0.1837], ["H", 0.5087, 0.4237, 0.1781], ["H", 0.2225, 0.8879, 0.1975], ["H", 0.376, 0.0362, 0.9198], ["H", 0.5368, 0.5932, 0.909], ["H", 0.6638, 0.2644, 0.9277], ["H", 0.9433, 0.0872, 0.8879]]}, "definitions": "The barrier for holes is the channel's valence edge less the insulator's, and that for electrons is the insulator's conduction edge less the channel's. By our own rule, the glass's valence edge passes over one filled level for every 20 anions, which in oxides usually puts it 0.2 to 0.7 eV under the highest, and with nitrogen can put it further. Its conduction edge passes over up to as many empty levels that are spread over fewer than ten atoms.", "notes_on_the_results": {"why_null": "Most of this design's stacks have no gap, so charge can cross their interfaces and pin the line-up. The mean barriers are left null, as are those of each stack with no gap."}, "run_times": ["r²SCAN and HSE06 on the channel in our DFT code, 2 runs (3 to 12 atoms): 10 to 58 s each on 16 vCPUs (AMD EPYC).", "melt, quench and vibrations of the glass with PET-MAD, 6 runs (114 atoms): 1,550 to 1,658 s each on 4 vCPUs (AMD EPYC).", "r²SCAN relaxation of the glass in our DFT code, 6 runs (114 atoms): 339 to 932 s each on 16 vCPUs (AMD EPYC).", "levels of the glass in our DFT code, once with HSE06 and twice with dielectric-dependent PBE0, 6 runs (114 atoms): 404 to 827 s each on 16 vCPUs (AMD EPYC, Intel Xeon).", "melt and quench of the film with PET-MAD, 16 runs (146 atoms): 1,194 to 2,770 s each on 4 vCPUs (AMD EPYC, Intel Xeon).", "relaxation of the sheet on the film with PET-MAD and D3, 16 runs (182 atoms): 185 to 622 s each on 4 vCPUs (AMD EPYC, Intel Xeon).", "r²SCAN+rVV10 relaxation of the stack in our DFT code, 16 runs (182 atoms): 108 to 421 s each on 16 vCPUs (AMD EPYC, Intel Xeon)."]}